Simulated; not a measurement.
{"formula": "Sc5ZrPd6", "space_group": "Immm", "property": "electric field gradients and quadrupole couplings", "method": {"name": "r²SCAN", "program": "dft", "known_error": "In our tests on 74 crystals, 83 quadrupole couplings of various elements lay typically 10% from the measured ones, and within 25% four times in five, though small ones can be far off."}, "notes": ["The gradients are for atoms at rest. Vzz is the tensor's principal value of largest size. A coupling is the size of eQVzz/h, for the isotope's tabulated quadrupole moment Q (Stone, IAEA, INDC(NDS)-0833, 2021). A site's number counts its element's sites in the structure's order."], "caution": "Some of these results are doubtful; see the notes after them.", "values": {"sites": {"Sc1": {"Vzz_1e21_V_per_m2": 0.52, "asymmetry": 0.75, "Vzz_axis": "along a", "isotope": "45Sc", "quadrupole_coupling_size_MHz": 2.78, "highest_NQR_line_MHz": 0.561}, "Sc2": {"Vzz_1e21_V_per_m2": 0.23, "asymmetry": 0.68, "Vzz_axis": "along b", "isotope": "45Sc", "quadrupole_coupling_size_MHz": 1.21, "highest_NQR_line_MHz": 0.247}, "Sc3": {"Vzz_1e21_V_per_m2": 0.01}, "Zr": {"Vzz_1e21_V_per_m2": null}, "Pd1": {"Vzz_1e21_V_per_m2": null}, "Pd2": {"Vzz_1e21_V_per_m2": null}}}, "structure": {"cell": {"a": 4.675, "b": 6.615, "c": 14.019}, "sites": [["Sc", "2a", 0, 0, 0], ["Sc", "4i", 0, 0, 0.3303], ["Sc", "4j", 0.5, 0, 0.1659], ["Zr", "2d", 0.5, 0, 0.5], ["Pd", "4h", 0, 0.243, 0.5], ["Pd", "8l", 0, 0.253, 0.1648]], "relaxed_in": "r²SCAN", "starting_structure": "a calculated one from the Alexandria database"}, "ground_state": {"method": "r²SCAN", "program": "dft", "energy_above_hull_meV_per_atom": 20, "magnetic_order": "none"}, "notes_on_the_results": {"notes": ["In 10²¹ V/m², Vzz comes out as +0.02 (asymmetry 0.77) at Zr, −0.17 (asymmetry 0.74) at Pd1 and −0.51 (asymmetry 0.53) at Pd2. That isn't given as a value, since it changes much with the k-points.", "At Sc1, a coarser mesh of k-points changes the gradient by 12%.", "At Sc2, a coarser mesh of k-points changes the gradient by 22%.", "At Sc3, a coarser mesh of k-points changes the gradient by 429%.", "At Sc3 the asymmetry comes out as 0.99, and 45Sc's coupling and highest NQR line as 0.048 and 0.009 MHz. Only Vzz is given as a value, and it shows only that the gradient is near zero, since in a metal so small a one may be mostly the k-mesh's noise.", "Where the asymmetry is near 1, Vzz's sign and axis say little."]}, "run_times": {"this_property": ["r²SCAN single point with electric field gradients, 2 runs (12 atoms): 8 s (432 k-points) and 16 s (960 k-points) on 16 vCPUs (AMD EPYC)."]}}